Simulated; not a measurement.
{"formula": "Mg2TeSe", "space_group": "I-42d", "property": "Seebeck coefficient against doping and temperature", "of": {"carriers": "holes"}, "method": {"name": "Boltzmann equation at a constant relaxation time, on HSE06's bands with spin–orbit coupling, as our own script fitted them to its levels and r²SCAN's", "program": "The DFT code and BoltzTraP2 26.3.1"}, "notes": ["BoltzTraP2 interpolated the bands from 91 k-points that symmetry leaves distinct, and misses further points near the edges by about 1 meV.", "Each mass is that of one parabolic band with as many holes and the same conductivity or Seebeck coefficient.", "The values without an axis are for grains of all orientations side by side.", "While one sign of carrier conducts, the coefficient depends on how the relaxation time changes with energy, and not on its length. The second set of values has scattering in proportion to the density of states, which in doped crystals missed measurements by more, nearly always falling short, and sometimes had the wrong sign.", "The highest power factor is sought among the dopings of 10¹⁷ to 10²¹ per cm³ that give the coefficient the carriers' own sign, and leave the Fermi level within 0.5 eV of the gap.", "Doping only moves the Fermi level in the static crystal's bands, which is crude at 10²¹ per cm³. Phonon drag and polarons are left out, and whether the crystal can be so doped or so heated isn't calculated.", "The remaining notes are on the crystal's structure and ground state.", "The gap in r²SCAN+rVV10 is typically 20 to 30% too narrow, by our tests.", "With spin–orbit coupling a gap in r²SCAN+rVV10 is usually too narrow, so it needn't be nearer the real one than the gap without."], "caution": "Some of these results are doubtful; see the notes after them.", "values": {"net_doping_per_cm3": [1e+18, 1e+19, 1e+20, 1e+21], "seebeck_coefficient_microvolt_per_K": {"300 K": [540, 347, 189, 79], "600 K": [685, 487, 297, 132], "900 K": [745, 547, 351, 166]}, "seebeck_coefficient_with_scattering_by_density_of_states_microvolt_per_K": {"300 K": [413, 222, 78, 30], "600 K": [560, 364, 182, 62], "900 K": [646, 448, 256, 101]}, "seebeck_coefficient_by_axis_microvolt_per_K": {"a": {"300 K": [562, 369, 203, 76], "600 K": [688, 491, 298, 122], "900 K": [739, 540, 344, 154]}, "c": {"300 K": [516, 325, 170, 85], "600 K": [680, 483, 296, 146], "900 K": [754, 556, 361, 182]}}, "conductivity_over_relaxation_time_1e18_per_ohm_m_s": {"300 K": [0.022, 0.21, 1.8, 15], "600 K": [0.016, 0.16, 1.5, 13], "900 K": [0.013, 0.13, 1.2, 11]}, "conductivity_over_relaxation_time_by_axis_1e18_per_ohm_m_s": {"a": {"300 K": [0.017, 0.16, 1.5, 14], "600 K": [0.014, 0.13, 1.3, 11], "900 K": [0.011, 0.11, 1.0, 9.0]}, "c": {"300 K": [0.032, 0.31, 2.5, 17], "600 K": [0.021, 0.2, 1.9, 16], "900 K": [0.017, 0.17, 1.6, 14]}}, "fermi_level_below_the_valence_band_top_eV": {"300 K": [-0.09, -0.03, 0.04, 0.17], "600 K": [-0.26, -0.14, -0.02, 0.14], "900 K": [-0.47, -0.29, -0.11, 0.1]}, "conductivity_mass_in_electron_masses": {"300 K": [1.3, 1.3, 1.5, 1.9], "600 K": [1.8, 1.8, 1.8, 2.2], "900 K": [2.2, 2.2, 2.3, 2.6]}, "seebeck_mass_in_electron_masses": {"300 K": [1.4, 1.5, 1.9, 2.8], "600 K": [2.2, 2.2, 2.3, 2.5], "900 K": [2.3, 2.3, 2.4, 2.4]}, "highest_power_factor_over_relaxation_time_1e10_W_per_m_K2_s": {"300 K": 9.8, "600 K": 23, "900 K": 30}, "doping_at_that_power_factor_per_cm3": {"300 K": 6e+20, "600 K": 7e+20, "900 K": 9e+20}, "seebeck_coefficient_at_that_power_factor_microvolt_per_K": {"300 K": 100, "600 K": 152, "900 K": 175}, "gap_of_these_bands_eV": 3.09}, "structure": {"cell": {"a": 6.189, "c": 12.314}, "sites": [["Mg", "8d", 0.2773, 0.25, 0.125], ["Te", "4a", 0, 0, 0], ["Se", "4b", 0, 0, 0.5]], "relaxed_in": "r²SCAN+rVV10", "starting_structure": "a calculated one from the Alexandria database"}, "ground_state": {"method": "r²SCAN+rVV10", "program": "dft", "energy_above_hull_meV_per_atom": 22, "magnetic_order": "none"}, "notes_on_the_results": {"notes": ["The bands are r²SCAN's, corrected by a fit to HSE06's own levels at 41 k-points. Near the edges the fit misses a point that is left out of it by about 3 meV, on average.", "The bands have a gap of 3.09 eV, against a gap of 2.89 eV in r²SCAN with spin–orbit coupling.", "Within 0.3 eV of their top, the valence bands have maxima at Γ (one valley) and at Γ (one valley, 0.11 eV lower).", "The remaining notes are on the crystal's structure and ground state.", "An estimate puts this formula's other structure higher. It rests on a stored DFT result in the DFT code's r²SCAN, shifted by a fit to the scale of the DFT code's r²SCAN+rVV10. Only the shift depends on a structure that a learned potential relaxed."], "on_the_method": {"known_error": "In our only tests with gaps over 1 eV in r²SCAN, on three oxides and TiCoSb, whose gaps reach 2.2 eV, it fell short of all 14 measured coefficients, typically by a third."}}, "run_times": {"this_property": ["r²SCAN single point, 2 runs (8 atoms): 7 s (36 k-points) and 9 s (144 k-points) on 4 vCPUs (AMD EPYC).", "r²SCAN single point with band energies, 2 runs (8 atoms, 36 k-points): 10 s (bands at 9 k-points) and 12 s (bands at 49 k-points) on 4 vCPUs (AMD EPYC).", "r²SCAN+SOC single point with band energies, 3 runs (8 atoms, 36 k-points): from 17 s (bands at 22 k-points) to 29 s (bands at 76 k-points) on 16 vCPUs (AMD EPYC), summing to 65 s.", "r²SCAN+SOC single point with band energies, 2 runs (8 atoms, 36 k-points): 19 s (bands at 3 k-points) and 21 s (bands at 5 k-points) on 4 vCPUs (AMD EPYC).", "Gaussian-process model of a hybrid's correction to the bands, 3 runs: 1 s each on 4 vCPUs, summing to 3 s.", "HSE06+SOC single point with band energies, 2 runs (8 atoms, 16 k-points, light settings): 3.4 min (bands at 16 k-points) and 4.8 min (bands at 20 k-points) on 16 vCPUs (AMD EPYC).", "BoltzTraP2, band interpolation and Boltzmann transport (8 atoms, 18 bands, 91 irreducible k-points): 9 s on 4 vCPUs (AMD EPYC).", "BoltzTraP2, band interpolation and search for valleys (8 atoms, 18 bands, 91 irreducible k-points): 5 s on 4 vCPUs (AMD EPYC).", "Together these used 2.6 vCPU-hours."]}}